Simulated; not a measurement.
{"property": "how strain changes a hop's barrier", "host": "SiGe ordered as zinc blende", "formula": "SiGe", "defect": "an interstitial Ar", "symbol": "Ar_i", "method": "Plane-wave PAW DFT, in a supercell of 256 sites with one k-point away from Γ, Gaussian smearing of 0.01 eV and no symmetry, at 0 K and without vibrations, dispersion or spin–orbit coupling. The starts are the lowest form and the highest saddle of the lowest path for long-range travel that a search with elastic bands had found in r²SCAN, without strain and with an older build. r²SCAN relaxed the atoms to 0.005 eV/Å without strain, and to 0.01 at each strain of the series. The saddle, to twice those forces, came from a minimum-mode search that tested its curvature and order once but not its ends, and was mostly followed by relaxations across that mode and our own Newton steps along it. HSE06 and PBEsol each moved the atoms again, without strain. Each method has its own lattice and elastic constants, and its cutoff's middle is 450 eV in r²SCAN, 390 eV in HSE06 and 390 eV in PBEsol. Each relaxed cell was searched for lower electronic states. A strained one starts from the unstrained structure and magnetic order, so another form may come lower under strain. Dipoles come from the stress less the perfect supercell's, averaged over the defect's own symmetry.", "known_error": "This kind missed its check against measurements. The main methods missed five measured migration volumes, all small, by 93% of their mean size on average. Only one was in a host with a gap, germanium, where r²SCAN has the right sign but over twice the size. No saddle's anisotropy was checked. A migration volume can depend on the supercell's size, mostly in oxides and Ge. In r²SCAN a larger supercell changed 13 of 77 migration volumes by over 10% and 0.5 Å³, with a median of 19% among those. Ten of them were among the 32 in oxides, and two among the five in Ge.", "definitions": "Strain and stress are positive in tension. The conventional cell's a lies along x and its b in the plane of x and y, and tensors are listed as xx, yy, zz, yz, xz and xy. The elastic dipole is minus the formation energy's slope in the strain, with the atoms' chemical potentials fixed. The relaxation volume is that energy's slope in the pressure, where 1 Å³ is 6.24 meV/GPa. It's the crystal's change of volume at a fixed number of sites. An atom's listed neighbours are only its nearest, and may leave out bonds that are over about a tenth longer. The barrier is the saddle's energy over the lowest form's, which needn't lie beside it, and leaves out the defect's formation. The migration dipole is the saddle's less the mean over the lowest form's orientations, and a positive migration volume means that pressure raises the barrier. Under biaxial strain the crystal is a film on the named plane with a free face, and under uniaxial stress a bar along the named direction with free sides, both by linear elasticity. Slopes are for the printed orientation under each equivalent plane or direction. The series takes at each sign the one that lowers the energy most, as if the defect could turn, and does so for the form and the saddle separately, so it gives the easiest copy of this hop, which needn't be enough for long-range travel. The barrier's slopes hold only while a strain splits the lowest form's orientations by less than kT.", "notes": ["This charge needn't be the stable one at a given Fermi level."], "host_crystal": {"space_group": "F-43m", "a_b_c_Å": {"r²SCAN": [5.547, 5.547, 5.547], "HSE06": [5.551, 5.551, 5.551], "PBEsol": [5.54, 5.54, 5.54]}, "volume_per_atom_Å3": {"r²SCAN": 21.33, "HSE06": 21.38, "PBEsol": 21.25}, "bulk_modulus_GPa": {"r²SCAN": 84, "HSE06": 85, "PBEsol": 81}, "elastic_constants_in_r²SCAN_GPa": {"C11": 149, "C12": 52, "C44": 77}, "band_gap_eV": {"r²SCAN": 0.77, "HSE06": 1.1, "PBEsol": 0.46}, "gap_under_pressure_meV_per_GPa": {"r²SCAN": -17.5, "HSE06": -17.6, "PBEsol": -19.4}}, "lowest_form": {"charge": 0, "net_spin_μB": 0, "structure_in_r²SCAN": {"point_group_within_0.04_Å": "-43m", "in_words": "One Ar lies between the sites, with 4 Si at 2.58 Å and 6 Ge at 2.88 Å.", "nearest_atoms_Å": ["Ar 0.00 0.00 0.00", "Si 1.49 -1.49 -1.49", "Si -1.49 1.49 -1.49", "Si -1.49 -1.49 1.49", "Si 1.49 1.49 1.49", "Ge 0.00 -2.88 0.00", "Ge 2.88 0.00 0.00", "Ge -2.88 0.00 0.00", "Ge 0.00 2.88 0.00", "Ge 0.00 0.00 2.88", "Ge 0.00 0.00 -2.88"]}, "Bader_charges_and_volumes_in_r²SCAN": "Ar -0.21 e and 15.9 Å³; the perfect host's Ge -0.35 e and 23.4 Å³; the perfect host's Si +0.35 e and 19.2 Å³", "elastic_dipole_eV": {"r²SCAN": [14.3, 14.3, 14.3, 0.0, 0.0, 0.0], "HSE06": [13.9, 13.9, 13.9, 0.0, 0.0, 0.0], "PBEsol": [12.9, 12.9, 12.9, 0.0, 0.0, 0.0]}, "relaxation_volume_Å3": {"r²SCAN": 27.2, "HSE06": 26.1, "PBEsol": 25.6}}, "saddle": {"charge": 0, "net_spin_μB": 0, "structure_in_r²SCAN": {"point_group_within_0.04_Å": "3m", "in_words": "One Ar lies between the sites, with 3 Si at 2.56 Å and 3 Ge at 2.59 Å. The host's other largest moves are Ge by 0.31 Å, Ge by 0.31 Å and Ge by 0.31 Å.", "nearest_atoms_Å": ["Ar 0.00 0.00 0.00", "Si -0.78 -0.78 2.31", "Si 2.31 -0.78 -0.78", "Si -0.78 2.31 -0.78", "Ge 0.87 0.87 -2.28", "Ge 0.87 -2.28 0.87", "Ge -2.28 0.87 0.87"]}, "Bader_charges_and_volumes_in_r²SCAN": "Ar -0.20 e and 16.5 Å³", "elastic_dipole_eV": {"r²SCAN": [15.2, 15.2, 15.2, -7.2, -7.2, -7.2], "HSE06": [14.8, 14.8, 14.8, -7.1, -7.1, -7.1], "PBEsol": [13.7, 13.7, 13.7, -6.6, -6.6, -6.6]}, "relaxation_volume_Å3": {"r²SCAN": 28.9, "HSE06": 27.9, "PBEsol": 27.1}}, "hop": {"largest_moves_between_its_ends": "Ar by (1.4, 1.4, 1.4) Å", "barrier_eV": {"r²SCAN": 1.37, "HSE06": 1.45, "PBEsol": 1.3}, "migration_dipole_eV": {"r²SCAN": [0.9, 0.9, 0.9, -7.2, -7.2, -7.2], "HSE06": [1.0, 1.0, 1.0, -7.1, -7.1, -7.1], "PBEsol": [0.7, 0.7, 0.7, -6.6, -6.6, -6.6]}, "migration_volume_Å3": {"r²SCAN": 1.7, "HSE06": 1.8, "PBEsol": 1.5}, "slopes_of_the_barrier": {"meV_per_%_of_biaxial_strain": {"(0 0 1), (0 1 0), (1 0 0)": {"r²SCAN": -12, "HSE06": -12, "PBEsol": -9}}, "meV_per_%_of_strain_under_uniaxial_stress": {"[1 1 0], [0 1 1], [1 0 1]": {"r²SCAN": 69, "HSE06": 67, "PBEsol": 64}, "[1 -1 0], [1 0 -1], [0 1 -1]": {"r²SCAN": -80, "HSE06": -79, "PBEsol": -73}}}, "classical_rates_with_an_assumed_prefactor_of_1e13_per_s": {"at_400_°C": {"log10_of_hops_per_s": {"r²SCAN": 2.7, "HSE06": 2.1, "PBEsol": 3.3}, "factor_at_1_GPa_of_pressure": {"r²SCAN": 0.83, "HSE06": 0.82, "PBEsol": 0.85}, "range_of_the_methods_in_decades": 1.1}, "at_1000_°C": {"log10_of_hops_per_s": {"r²SCAN": 7.6, "HSE06": 7.3, "PBEsol": 7.9}, "factor_at_1_GPa_of_pressure": {"r²SCAN": 0.91, "HSE06": 0.9, "PBEsol": 0.92}, "range_of_the_methods_in_decades": 0.6}}}, "agreement_of_the_methods": "Each of the defect's volumes and slopes has 3 methods. Of the 6 that aren't close to zero, they agree on every sign, and their range is a median 8% of the largest size.", "series_in_r²SCAN": {"hydrostatic_pressure": {"volume_change_%": [-1.5, 0.0, 1.5], "pressure_GPa": [1.31, 0.0, -1.22], "lowest_form": {"change_in_formation_energy_meV": [218, 0, -212], "mean_distance_from_Ar_to_its_4_nearest_Si_Å": [2.569, 2.581, 2.593]}, "saddle": {"change_in_formation_energy_meV": [230, 0, -226], "mean_distance_from_Ar_to_its_3_nearest_Si_Å": [2.543, 2.557, 2.571]}, "barrier_eV": [1.382, 1.37, 1.356]}, "biaxial_strain_on_(0 0 1)_unless_another_is_named": {"strain_%": [-2.0, -1.0, 0.0, 1.0, 2.0], "stress_GPa": [-3.53, -1.7, 0.0, 1.59, 3.07], "volume_change_per_unit_strain": 1.3, "lowest_form": {"change_in_formation_energy_meV": [382, 189, 0, -184, -363], "mean_distance_from_Ar_to_its_4_nearest_Si_Å": [2.56, 2.571, 2.581, 2.592, 2.603]}, "saddle": {"change_in_formation_energy_meV": [392, 197, 0, -198, -398], "mean_distance_from_Ar_to_its_3_nearest_Si_Å": [2.534, 2.545, 2.557, 2.569, 2.58]}, "barrier_eV": [1.38, 1.378, 1.37, 1.355, 1.335]}, "uniaxial_stress_along_[1 1 0]_unless_another_is_named": {"strain_%": [-1.0, 0.0, 1.0], "stress_GPa": [-1.63, 0.0, 1.55], "volume_change_per_unit_strain": 0.63, "lowest_form": {"change_in_formation_energy_meV": [89, 0, -91], "mean_distance_from_Ar_to_its_4_nearest_Si_Å": [2.576, 2.581, 2.586]}, "saddle": {"direction": ["[1 1 0]", null, "[1 -1 0]"], "change_in_formation_energy_meV": [20, 0, -171], "mean_distance_from_Ar_to_its_3_nearest_Si_Å": [2.553, 2.557, 2.565]}, "barrier_eV": [1.301, 1.37, 1.29]}}, "run_times": ["r²SCAN relaxation and search for lower states of the perfect supercell, in the DFT code (256 atoms): 131 s on 32 vCPUs (AMD EPYC).", "r²SCAN relaxation and search for lower states, in the DFT code (257 atoms): 261 s on 32 vCPUs (Intel Xeon).", "r²SCAN relaxations and searches for lower states under strain of the perfect supercell, in the DFT code, 4 runs (256 atoms): 213 to 426 s each on 32 vCPUs (AMD EPYC).", "r²SCAN relaxations and searches for lower states under strain, in the DFT code (257 atoms): 1,063 s on 32 vCPUs (AMD EPYC).", "r²SCAN saddle search and search for lower states, in the DFT code (257 atoms): 1,225 s on 32 vCPUs (Intel Xeon).", "r²SCAN saddle searches and searches for lower states under strain, in the DFT code (257 atoms): 1,952 s on 32 vCPUs (Intel Xeon).", "HSE06 relaxation and search for lower states of the perfect supercell, in the DFT code (256 atoms): 55 s on one H200.", "HSE06 relaxation and search for lower states, in the DFT code (257 atoms): 53 s on one H200.", "HSE06 saddle search and search for lower states, in the DFT code (257 atoms): 59 s on one H200.", "PBEsol relaxation and search for lower states of the perfect supercell, in the DFT code (256 atoms): 169 s on 16 vCPUs (AMD EPYC).", "PBEsol relaxation and search for lower states, in the DFT code (257 atoms): 189 s on 16 vCPUs (AMD EPYC).", "PBEsol saddle search and search for lower states, in the DFT code (257 atoms): 561 s on 16 vCPUs (Intel Xeon)."]}